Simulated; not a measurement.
{"film": "amorphous In–Ga–Zn oxide (In:Ga:Zn = 4:2:3)", "defect": "one added H", "method": "Plane-wave PAW DFT in VASP 6.6.1, with the potentials In_d, Ga_d_GW, Zn, O and H, at 450 eV, in a periodic amorphous cell of about 72 metal atoms, made self-consistent at the one k-point (¼, ¼, ¼). Each run begins with a rough one in PBEsol, which in a charged cell gives a BRMIX warning, as it starts from neutral atoms. Every run is a single point at a structure that r²SCAN relaxed in our DFT code, in a cell that a learned potential had quenched. A defect's structure is a minimum from a search about one site. It needn't be the lowest there, nor its charge the stable one. The cell has one defect for about 100 O, and a uniform background cancels any charge. Its O are matched to the perfect film's by the least movement, which also names any vacant site, and a distance from the defect is from the nearest of that site and its H. The O K edge is the absorption of X-rays by one O's 1s electron, in the dipole approximation, as the mean of three polarisations. The cell is made self-consistent, without spin, with a whole 1s electron or half of one taken from that O and from the cell, in the meta-GGA r²SCAN or LAK. With that density held, the empty levels are found at four special k-points. A line's energy is its level, plus the cost in total energy of the whole hole in the same functional, plus one constant for each method, which puts crystalline ZnO's highest peak at 537.6 eV, the median of seven published spectra, which span 1.1 eV. Lines are Gaussians, 1 eV wide at half height, and there are no vibrations or excitations of a second electron. Everything is for 528 to 548 eV. The edge is where the cross-section first reaches 0.25 Mb, the mean energy is weighted by it, and a peak is a maximum that stands out by 3% of the highest. An initial-state shift is the depth of r²SCAN's 1s level with no hole, less the mean in the perfect cell. For that, the levels of the half of the atoms that lie furthest from the defect are aligned with the perfect cell's. The O is the hydroxyl's, or at a vacancy the one within 4 Å whose level the vacancy changes most, up or down. It's compared with the O at the same site of the perfect film. A film's spectrum would be the mean over all its O. The initial-state shifts aren't corrected for the charged defect's periodic images or background. In, Ga and Zn count as bonded to O within 2.65, 2.35 and 2.5 Å, and to H within 2.45, 2.2 and 2.25, and H to O within 1.3.", "film's_making": "The film is modelled by 6 cubic, periodic and stoichiometric cells of 168 atoms, with no surface and no hydrogen of their own. A learned potential cooled each from a melt, at 10 K/ps from 1,900 to 700 K, at no pressure. 2 more of this film's cells were dropped for beginning to crystallise. r²SCAN relaxed the cells to zero pressure, though a cube keeps a shear stress of about 1 GPa, and aged them: it put a vacancy (neutral, and +2) or a proton at each O, or a hydride beside each metal atom, relaxed, undid that and relaxed again, and kept any form that was over 0.04 eV lower with no O–O or metal–metal bond. A wider search can still find lower ones. A sputtered or ALD film isn't made so, and its structure may differ.", "known_errors": "At three sites in r²SCAN with a whole hole, a 3×3×3 mesh in place of the four k-points changed the cross-section by 1% on average, and moved the edge and peaks by at most 0.1 eV, though a faint peak can come or go. No larger cell was tried, and no second code has repeated a spectrum.", "lab_check": "Six measured peaks of crystalline β-Ga₂O₃, In₂O₃ and Mg(OH)₂ were compared with our nearest ones. On the scale that we had fixed beforehand, from the highest peaks of ZnO and MgO, r²SCAN's with a whole hole were 1.0 eV off on average, or 30% of the peaks' spacing, which misses our bar of 15%. That matched different peaks of MgO, so after seeing the spectra we set the scale here on ZnO alone. On it the miss is 0.5 eV (15%) with a whole hole in either functional, which is no fresh test. Half a hole does as well on the oxides, but gives no separate first peak in the hydroxide. The heights weren't checked, and we found no measured spectrum of a film like these or of a defect.", "series": "O K edges: added H atoms in amorphous In–Ga–Zn oxide (In:Ga:Zn = 4:2:3)", "cell": {"name": "cell 4, site 127", "atoms_with_no_defect": "In32 Ga16 Zn24 O96", "side_Å": 12.96, "film's_density_g/cm³": 6.04}, "charge": "+1", "hydrogen_is": "a hydroxyl", "atoms_within_4_Å_of_the_defect_or_described_below,_by_their_numbers_in_this_cell,_xyz_in_Å": "H 168: 0.00 0.00 0.00; O 104: -0.61 0.76 0.12; O 162: 0.77 -1.65 -0.96; O 127: 0.95 -0.60 1.94; Zn 66: -1.03 0.06 2.01; Zn 52: 0.77 2.24 0.25; Zn 59: 1.72 -0.06 -1.73; O 155: 2.30 1.00 -0.14; In 2: -1.75 0.37 -1.79; O 133: 0.13 0.91 -2.56; O 145: -2.20 -1.54 -1.14; Ga 39: -0.77 -2.69 -1.11; In 15: 1.51 -2.47 0.89; O 100: -2.99 -0.19 1.47; In 4: 2.94 0.11 1.91; O 76: -0.44 -3.67 0.48; O 98: -0.09 3.62 -0.88; O 141: -1.23 -1.66 3.12; O 81: 0.56 3.06 2.12; Zn 63: -3.46 1.54 0.74; O 118: -3.43 1.38 -1.23; Zn 71: -0.06 2.80 -2.72", "O": "atom 104", "is": "a hydroxyl's O", "neighbours_(and_how_many_O_each_metal_has)": "Zn at 2.03 Å (4 O), Zn at 2.05 Å (5 O), In at 2.26 Å (5 O); H at 0.979 Å", "from_the_defect_Å": 0.98, "in_the_perfect_film": "Zn at 1.93 Å (4 O), Zn at 1.96 Å (5 O), In at 2.12 Å (5 O), Zn at 2.32 Å (5 O)", "moved_from_there_Å": 0.56, "initial-state_shift_in_r²SCAN_eV": 0.97, "of_which_the_change_from_the_perfect_film_eV": 1.5, "absorption_in_the_perfect_film": {"cross-section_in_Mb_at_every_0.5_eV_from_528_eV": {"r²SCAN, whole hole": "0.00 0.00 0.00 0.00 0.01 0.05 0.14 0.26 0.36 0.45 0.55 0.69 0.81 0.81 0.77 0.81 0.96 1.00 0.80 0.68 0.65 0.67 0.71 0.69 0.61 0.55 0.56 0.58 0.53 0.48 0.44 0.35 0.26 0.22 0.22 0.24 0.26 0.29 0.33 0.35 0.36", "r²SCAN, half a hole": "0.00 0.00 0.00 0.02 0.05 0.12 0.21 0.28 0.35 0.44 0.56 0.65 0.73 0.79 0.81 0.89 1.06 1.06 0.94 0.83 0.81 0.89 0.92 0.85 0.76 0.75 0.78 0.73 0.65 0.62 0.57 0.45 0.32 0.28 0.28 0.29 0.32 0.35 0.37 0.39 0.39", "LAK, whole hole": "0.00 0.00 0.00 0.00 0.02 0.06 0.16 0.27 0.35 0.44 0.55 0.70 0.80 0.79 0.77 0.82 0.95 0.93 0.74 0.65 0.62 0.64 0.68 0.67 0.59 0.52 0.53 0.56 0.50 0.45 0.42 0.35 0.26 0.22 0.22 0.24 0.25 0.29 0.32 0.35 0.36"}, "peaks_in_eV_(and_Mb)": {"r²SCAN, whole hole": "534.2 (0.83), 536.3 (1.02), 539.1 (0.71), 541.4 (0.59)", "r²SCAN, half a hole": "536.2 (1.09), 538.9 (0.92)", "LAK, whole hole": "534.2 (0.81), 536.2 (0.98), 539.2 (0.69), 541.4 (0.56)"}, "edge_eV": {"r²SCAN, whole hole": 531.44, "r²SCAN, half a hole": 531.28, "LAK, whole hole": 531.41}, "mean_energy_eV": {"r²SCAN, whole hole": 538.39, "r²SCAN, half a hole": 538.64, "LAK, whole hole": 538.36}}, "absorption_with_the_defect": {"cross-section_in_Mb_at_every_0.5_eV_from_528_eV": {"r²SCAN, whole hole": "0.00 0.00 0.00 0.00 0.00 0.00 0.00 0.00 0.01 0.03 0.10 0.22 0.34 0.45 0.61 0.88 1.22 1.45 1.57 1.42 1.18 1.06 0.89 0.82 0.77 0.68 0.63 0.55 0.45 0.42 0.44 0.47 0.42 0.36 0.32 0.28 0.23 0.22 0.25 0.29 0.31", "r²SCAN, half a hole": "0.00 0.00 0.00 0.00 0.00 0.00 0.00 0.01 0.02 0.07 0.14 0.21 0.29 0.37 0.46 0.55 0.64 0.77 0.98 1.23 1.55 1.56 1.31 1.19 1.13 1.10 1.01 0.82 0.66 0.61 0.64 0.60 0.53 0.48 0.40 0.31 0.28 0.28 0.32 0.34 0.36", "LAK, whole hole": "0.00 0.00 0.00 0.00 0.00 0.00 0.00 0.00 0.01 0.02 0.08 0.20 0.32 0.43 0.60 0.87 1.24 1.49 1.57 1.43 1.16 1.02 0.87 0.78 0.76 0.67 0.61 0.54 0.45 0.40 0.40 0.44 0.43 0.36 0.32 0.28 0.23 0.21 0.23 0.27 0.30"}, "peaks_in_eV_(and_Mb)": {"r²SCAN, whole hole": "537.0 (1.57), 543.5 (0.47)", "r²SCAN, half a hole": "538.2 (1.61)", "LAK, whole hole": "537.0 (1.57), 543.6 (0.45)"}, "edge_eV": {"r²SCAN, whole hole": 533.62, "r²SCAN, half a hole": 533.77, "LAK, whole hole": 533.71}, "mean_energy_eV": {"r²SCAN, whole hole": 539.16, "r²SCAN, half a hole": 539.87, "LAK, whole hole": 539.14}}, "change_from_the_perfect_film_eV": {"edge": {"r²SCAN, whole hole": 2.18, "r²SCAN, half a hole": 2.49, "LAK, whole hole": 2.3}, "mean energy": {"r²SCAN, whole hole": 0.76, "r²SCAN, half a hole": 1.23, "LAK, whole hole": 0.79}}, "run_times": ["r²SCAN ground state, with core levels and field gradients, in VASP, 2 runs (168 to 169 atoms): 431 to 611 s each on 16 vCPUs (AMD EPYC, Intel Xeon).", "r²SCAN single point with a core hole, and its absorption at that density, in VASP, 2 runs (168 to 169 atoms): 3,211 to 3,377 s each on 16 vCPUs (AMD EPYC, Intel Xeon).", "r²SCAN single point with half a core hole, and its absorption at that density, in VASP, 2 runs (168 to 169 atoms): 1,419 to 1,968 s each on 16 vCPUs (AMD EPYC, Intel Xeon).", "LAK single point with a core hole, and its absorption at that density, in VASP, 2 runs (168 to 169 atoms): 1,614 to 2,524 s each on 16 vCPUs (AMD EPYC).", "LAK ground state, with core levels and field gradients, in VASP, 2 runs (168 to 169 atoms): 510 to 534 s each on 16 vCPUs (Intel Xeon)."]}